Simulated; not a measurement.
{"series": "Responses to fields and strains: Hf0.5Zr0.5O2 with 1 Sr on cation sites and 1 anion vacancy, in a cell of 32 formula units, as a (111) film", "what_changes": "the strain", "about": "These values are gathered from the members' own records, and the series may have further members that aren't given here. A pair of members is compared in the methods that have both. The methods disagree on it if two put it in opposite orders, each by more than any stated margin, and it's otherwise too close to tell if one is within that margin. Signs are counted likewise. A percentage is null where the mean size is within the margin. Agreement between methods doesn't show that they're right.", "quantities": [{"quantity": "the polar phase's static permittivity normal to the film", "methods_and_checks": ["DFT, for one domain at 0 K, from structures that the learned potential PET-MAD proposed. Each functional has its own relaxations. Against measurements, the static permittivity of stress-free cells in r²SCAN+rVV10 had errors of −31 to +145% (8 values) in HfO2 and its alloys and −11 to +27% (6 values) in ZrO2 and its alloys."], "members": [{"member": "-3%", "r²SCAN+rVV10": 24.1, "r²SCAN": 25.3, "PBEsol": 25.8, "LDA": 24.1}, {"member": "-2%", "r²SCAN+rVV10": 23.7, "r²SCAN": 24.6, "PBEsol": 25.2, "LDA": 23.6}, {"member": "-1%", "r²SCAN+rVV10": 23.4, "r²SCAN": 24.3, "PBEsol": 24.9, "LDA": 23.3}, {"member": "0%", "r²SCAN+rVV10": 23.4, "r²SCAN": 24.2, "PBEsol": 24.8, "LDA": 23.3}, {"member": "1%", "r²SCAN+rVV10": 23.6, "r²SCAN": 24.4, "PBEsol": 25.0, "LDA": 23.5}, {"member": "2%", "r²SCAN+rVV10": 24.4, "r²SCAN": 25.2, "PBEsol": 25.7, "LDA": 24.6}, {"member": "3%", "r²SCAN+rVV10": 28.4, "r²SCAN": 29.2, "PBEsol": 29.8, "LDA": 28.0}], "agreement": {"margin": 0.3, "all methods": {"on_each_member's_sign": {"agree": 7, "disagree": 0}, "on_each_pair's_order": {"agree": 14, "disagree": 0, "too_close_to_tell": 7}}, "r²SCAN against r²SCAN+rVV10": {"on_each_member's_sign": {"agree": 7, "disagree": 0}, "on_each_pair's_order": {"agree": 14, "disagree": 0, "too_close_to_tell": 7}, "mean_difference": 0.886, "mean_absolute_difference_as_percent_of_the_mean_size": 3.6, "mean_absolute_difference_in_changes_between_members_as_percent_of_their_mean_size": 8.6}, "PBEsol against r²SCAN+rVV10": {"on_each_member's_sign": {"agree": 7, "disagree": 0}, "on_each_pair's_order": {"agree": 14, "disagree": 0, "too_close_to_tell": 7}, "mean_difference": 1.46, "mean_absolute_difference_as_percent_of_the_mean_size": 6.0, "mean_absolute_difference_in_changes_between_members_as_percent_of_their_mean_size": 8.6}, "LDA against r²SCAN+rVV10": {"on_each_member's_sign": {"agree": 7, "disagree": 0}, "on_each_pair's_order": {"agree": 14, "disagree": 0, "too_close_to_tell": 7}, "mean_difference": -0.0857, "mean_absolute_difference_as_percent_of_the_mean_size": 0.6, "mean_absolute_difference_in_changes_between_members_as_percent_of_their_mean_size": 11.4}}}, {"quantity": "the polar phase's e33, in C/m²", "methods_and_checks": ["DFT, for one domain at 0 K, from structures that the learned potential PET-MAD proposed. Each functional has its own relaxations. Signs are for an axis along the polarisation, as counted from the fluorite structure. This quantity wasn't checked against measurements in HfO2 or ZrO2."], "members": [{"member": "-3%", "r²SCAN+rVV10": -2.61, "r²SCAN": -2.25, "PBEsol": -2.5, "LDA": -3.02}, {"member": "-2%", "r²SCAN+rVV10": -2.05, "r²SCAN": -1.77, "PBEsol": -1.94, "LDA": -2.31}, {"member": "-1%", "r²SCAN+rVV10": -1.71, "r²SCAN": -1.49, "PBEsol": -1.6, "LDA": -1.88}, {"member": "0%", "r²SCAN+rVV10": -1.49, "r²SCAN": -1.32, "PBEsol": -1.39, "LDA": -1.61}, {"member": "1%", "r²SCAN+rVV10": -1.37, "r²SCAN": -1.26, "PBEsol": -1.28, "LDA": -1.43}, {"member": "2%", "r²SCAN+rVV10": -1.37, "r²SCAN": -1.36, "PBEsol": -1.27, "LDA": -1.35}, {"member": "3%", "r²SCAN+rVV10": -1.58, "r²SCAN": -1.94, "PBEsol": -1.48, "LDA": -1.2}], "agreement": {"margin": 0.015, "all methods": {"on_each_member's_sign": {"agree": 7, "disagree": 0}, "on_each_pair's_order": {"agree": 14, "disagree": 7}}, "r²SCAN against r²SCAN+rVV10": {"on_each_member's_sign": {"agree": 7, "disagree": 0}, "on_each_pair's_order": {"agree": 17, "disagree": 3, "too_close_to_tell": 1}, "mean_difference": 0.113, "mean_absolute_difference_as_percent_of_the_mean_size": 12.4, "mean_absolute_difference_in_changes_between_members_as_percent_of_their_mean_size": 53.0}, "PBEsol against r²SCAN+rVV10": {"on_each_member's_sign": {"agree": 7, "disagree": 0}, "on_each_pair's_order": {"agree": 20, "disagree": 0, "too_close_to_tell": 1}, "mean_difference": 0.103, "mean_absolute_difference_as_percent_of_the_mean_size": 5.9, "mean_absolute_difference_in_changes_between_members_as_percent_of_their_mean_size": 1.7}, "LDA against r²SCAN+rVV10": {"on_each_member's_sign": {"agree": 7, "disagree": 0}, "on_each_pair's_order": {"agree": 17, "disagree": 3, "too_close_to_tell": 1}, "mean_difference": -0.0886, "mean_absolute_difference_as_percent_of_the_mean_size": 11.7, "mean_absolute_difference_in_changes_between_members_as_percent_of_their_mean_size": 57.4}}}, {"quantity": "the polar phase's d33 with its plane clamped, in pm/V", "methods_and_checks": ["DFT, for one domain at 0 K, from structures that the learned potential PET-MAD proposed. Each functional has its own relaxations. Signs are for an axis along the polarisation, as counted from the fluorite structure. This quantity wasn't checked against measurements in HfO2 or ZrO2."], "members": [{"member": "-3%", "r²SCAN+rVV10": -5.3, "r²SCAN": -6.04, "PBEsol": -5.7, "LDA": -5.37}, {"member": "-2%", "r²SCAN+rVV10": -4.08, "r²SCAN": -4.44, "PBEsol": -4.17, "LDA": -3.85}, {"member": "-1%", "r²SCAN+rVV10": -3.26, "r²SCAN": -3.53, "PBEsol": -3.24, "LDA": -2.92}, {"member": "0%", "r²SCAN+rVV10": -2.61, "r²SCAN": -2.87, "PBEsol": -2.52, "LDA": -2.18}, {"member": "1%", "r²SCAN+rVV10": -1.99, "r²SCAN": -2.28, "PBEsol": -1.83, "LDA": -1.4}, {"member": "2%", "r²SCAN+rVV10": -1.07, "r²SCAN": -1.46, "PBEsol": -0.87, "LDA": -0.01}, {"member": "3%", "r²SCAN+rVV10": 3.18, "r²SCAN": 2.27, "PBEsol": 3.68, "LDA": 3.94}], "agreement": {"margin": 0.05, "all methods": {"on_each_member's_sign": {"agree": 6, "disagree": 0, "too_close_to_tell": 1}, "on_each_pair's_order": {"agree": 21, "disagree": 0}}, "r²SCAN against r²SCAN+rVV10": {"on_each_member's_sign": {"agree": 7, "disagree": 0}, "on_each_pair's_order": {"agree": 21, "disagree": 0}, "mean_difference": -0.46, "mean_absolute_difference_as_percent_of_the_mean_size": 15.0, "mean_absolute_difference_in_changes_between_members_as_percent_of_their_mean_size": 9.1}, "PBEsol against r²SCAN+rVV10": {"on_each_member's_sign": {"agree": 7, "disagree": 0}, "on_each_pair's_order": {"agree": 21, "disagree": 0}, "mean_difference": 0.0686, "mean_absolute_difference_as_percent_of_the_mean_size": 6.8, "mean_absolute_difference_in_changes_between_members_as_percent_of_their_mean_size": 10.4}, "LDA against r²SCAN+rVV10": {"on_each_member's_sign": {"agree": 6, "disagree": 0, "too_close_to_tell": 1}, "on_each_pair's_order": {"agree": 21, "disagree": 0}, "mean_difference": 0.477, "mean_absolute_difference_as_percent_of_the_mean_size": 16.2, "mean_absolute_difference_in_changes_between_members_as_percent_of_their_mean_size": 14.4}}}, {"quantity": "the tetragonal phase's static permittivity normal to the film, with its fourfold axis at about 55° to the film's normal", "methods_and_checks": ["DFT, for one domain at 0 K, from structures that the learned potential PET-MAD proposed. Each functional has its own relaxations. Against measurements, the static permittivity of stress-free cells in r²SCAN+rVV10 had errors of −31 to +145% (8 values) in HfO2 and its alloys and −11 to +27% (6 values) in ZrO2 and its alloys."], "members": [{"member": "-3%", "note": "In every method the tetragonal cell has distorted with the cell's own period, and only 0 to 15% of the Hf and Zr that could have eight bonds keep them. That can halve its permittivity.", "r²SCAN+rVV10": 21.8, "r²SCAN": 21.1, "PBEsol": 21.3, "LDA": 22.2}, {"member": "-2%", "note": "In every method the tetragonal cell has distorted with the cell's own period, and only 37% of the Hf and Zr that could have eight bonds keep them. That can halve its permittivity.", "r²SCAN+rVV10": 29.5, "r²SCAN": 31.0, "PBEsol": 31.1, "LDA": 28.3}, {"member": "-1%", "note": "In every method the tetragonal cell has distorted with the cell's own period, and only 37 to 44% of the Hf and Zr that could have eight bonds keep them. That can halve its permittivity.", "r²SCAN+rVV10": 30.1, "r²SCAN": 32.1, "PBEsol": 31.0, "LDA": 29.2}, {"member": "0%", "note": "In r²SCAN the tetragonal cell has distorted with the cell's own period, and only 44% of the Hf and Zr that could have eight bonds keep them. That can halve its permittivity. The other methods are in a less distorted form.", "r²SCAN+rVV10": 60.7, "r²SCAN": 38.6, "PBEsol": 54.7, "LDA": 44.1}, {"member": "1%", "note": "In every method the tetragonal cell has distorted with the cell's own period, and only 59 to 77% of the Hf and Zr that could have eight bonds keep them. That can halve its permittivity.", "r²SCAN+rVV10": 38.0, "r²SCAN": 41.6, "PBEsol": 38.6, "LDA": 34.1}, {"member": "2%", "note": "In every method the tetragonal cell has distorted with the cell's own period, and only 44 to 74% of the Hf and Zr that could have eight bonds keep them. That can halve its permittivity.", "r²SCAN+rVV10": 33.3, "PBEsol": 37.6, "LDA": 28.8}, {"member": "3%", "note": "In every method the tetragonal cell has distorted with the cell's own period, and only 15 to 22% of the Hf and Zr that could have eight bonds keep them. That can halve its permittivity.", "r²SCAN+rVV10": 26.6, "r²SCAN": 26.5, "PBEsol": 27.3, "LDA": 26.0}], "agreement": {"margin": 0.4, "all methods": {"on_each_member's_sign": {"agree": 7, "disagree": 0}, "on_each_pair's_order": {"agree": 18, "disagree": 1, "too_close_to_tell": 2}}, "PBEsol against r²SCAN+rVV10": {"on_each_member's_sign": {"agree": 7, "disagree": 0}, "on_each_pair's_order": {"agree": 20, "disagree": 0, "too_close_to_tell": 1}, "mean_difference": 0.229, "mean_absolute_difference_as_percent_of_the_mean_size": 6.1, "mean_absolute_difference_in_changes_between_members_as_percent_of_their_mean_size": 24.7}, "LDA against r²SCAN+rVV10": {"on_each_member's_sign": {"agree": 7, "disagree": 0}, "on_each_pair's_order": {"agree": 20, "disagree": 0, "too_close_to_tell": 1}, "mean_difference": -3.9, "mean_absolute_difference_as_percent_of_the_mean_size": 11.7, "mean_absolute_difference_in_changes_between_members_as_percent_of_their_mean_size": 43.1}, "r²SCAN against r²SCAN+rVV10": {"on_each_member's_sign": {"agree": 6, "disagree": 0}, "on_each_pair's_order": {"agree": 14, "disagree": 1}, "mean_difference": -2.63, "mean_absolute_difference_as_percent_of_the_mean_size": 14.5, "mean_absolute_difference_in_changes_between_members_as_percent_of_their_mean_size": 60.3}}}, {"quantity": "the monoclinic phase's static permittivity normal to the film, with its long axis (when stress-free) at about 55° to the film's normal, its twofold axis at about 55° to the film's normal and the normal within its acute angle", "methods_and_checks": ["DFT, for one domain at 0 K, from structures that the learned potential PET-MAD proposed. Each functional has its own relaxations. Against measurements, the static permittivity of stress-free cells in r²SCAN+rVV10 had errors of −31 to +145% (8 values) in HfO2 and its alloys and −11 to +27% (6 values) in ZrO2 and its alloys."], "members": [{"member": "-1%", "note": "In every method the monoclinic cell lies 35 to 43% of the way from the pure phase to the tetragonal phase, so its permittivity can be far from an undistorted one's.", "r²SCAN+rVV10": 24.4, "r²SCAN": 22.5, "PBEsol": 23.3}, {"member": "0%", "note": "In every method the monoclinic cell lies 28 to 33% of the way from the pure phase to the polar phase, so its permittivity can be far from an undistorted one's.", "r²SCAN+rVV10": 25.3, "r²SCAN": 22.7, "PBEsol": 23.5}], "agreement": {"margin": 0.2, "all methods": {"on_each_member's_sign": {"agree": 2, "disagree": 0}, "on_each_pair's_order": {"agree": 0, "disagree": 0, "too_close_to_tell": 1}}, "r²SCAN against r²SCAN+rVV10": {"on_each_member's_sign": {"agree": 2, "disagree": 0}, "on_each_pair's_order": {"agree": 0, "disagree": 0, "too_close_to_tell": 1}, "mean_difference": -2.25, "mean_absolute_difference_as_percent_of_the_mean_size": 9.1, "mean_absolute_difference_in_changes_between_members_as_percent_of_their_mean_size": 77.8}, "PBEsol against r²SCAN+rVV10": {"on_each_member's_sign": {"agree": 2, "disagree": 0}, "on_each_pair's_order": {"agree": 0, "disagree": 0, "too_close_to_tell": 1}, "mean_difference": -1.45, "mean_absolute_difference_as_percent_of_the_mean_size": 5.8, "mean_absolute_difference_in_changes_between_members_as_percent_of_their_mean_size": 77.8}}}, {"quantity": "the monoclinic phase's static permittivity normal to the film, with its long axis (when stress-free) at about 55° to the film's normal, its twofold axis at about 55° to the film's normal and the normal within its obtuse angle", "methods_and_checks": ["DFT, for one domain at 0 K, from structures that the learned potential PET-MAD proposed. Each functional has its own relaxations. Against measurements, the static permittivity of stress-free cells in r²SCAN+rVV10 had errors of −31 to +145% (8 values) in HfO2 and its alloys and −11 to +27% (6 values) in ZrO2 and its alloys."], "members": [{"member": "1%", "r²SCAN+rVV10": 21.5, "r²SCAN": 21.9, "PBEsol": 22.2, "LDA": 20.9}, {"member": "2%", "r²SCAN+rVV10": 20.9, "r²SCAN": 21.3, "PBEsol": 21.7, "LDA": 20.4}, {"member": "3%", "r²SCAN+rVV10": 20.5, "r²SCAN": 20.9, "PBEsol": 21.3, "LDA": 20.1}], "agreement": {"margin": 0.2, "all methods": {"on_each_member's_sign": {"agree": 3, "disagree": 0}, "on_each_pair's_order": {"agree": 3, "disagree": 0}}, "r²SCAN against r²SCAN+rVV10": {"on_each_member's_sign": {"agree": 3, "disagree": 0}, "on_each_pair's_order": {"agree": 3, "disagree": 0}, "mean_difference": 0.4, "mean_absolute_difference_as_percent_of_the_mean_size": 1.9, "mean_absolute_difference_in_changes_between_members_as_percent_of_their_mean_size": 0.0}, "PBEsol against r²SCAN+rVV10": {"on_each_member's_sign": {"agree": 3, "disagree": 0}, "on_each_pair's_order": {"agree": 3, "disagree": 0}, "mean_difference": 0.767, "mean_absolute_difference_as_percent_of_the_mean_size": 3.7, "mean_absolute_difference_in_changes_between_members_as_percent_of_their_mean_size": 10.0}, "LDA against r²SCAN+rVV10": {"on_each_member's_sign": {"agree": 3, "disagree": 0}, "on_each_pair's_order": {"agree": 3, "disagree": 0}, "mean_difference": -0.5, "mean_absolute_difference_as_percent_of_the_mean_size": 2.4, "mean_absolute_difference_in_changes_between_members_as_percent_of_their_mean_size": 20.0}}}]}